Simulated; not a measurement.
{"step": "SiF4* → SiF3* + F*", "covered_by": "Si*, 24 in the cell, or 15.3 a nm²", "face": "IrSi(011)", "about": "Part of a network of reactions for the thermal atomic layer deposition of IrSi on itself. The slab was cut from the crystal at rev-vdW-DF2's lattice (a = 5.556, b = 3.295, c = 6.265 Å), and is 7.4 Å thick, with its lowest 50% of atoms held and Si outermost. In rev-vdW-DF2 it had the lowest surface energy, by only 1 to 3%, of 38 endings of 9 low-index faces that aren't polar, each in its smallest cell, at chemical potentials midway between those of the film's equilibria with its two neighbouring solids. In rev-vdW-DF2's tests of this slab with Cl, CO and an adatom, a finer k-mesh than the energies' moved an energy of adsorption by up to 0.03 eV (1.6%), and more held layers by 0.07 eV (4.1%), where the percentages are of those energies' mean size.", "method": "Plane-wave PAW DFT in our DFT code. rev-vdW-DF2 made the structures and vibrations, from starts that learned potentials proposed, and r²SCAN+rVV10, optB88-vdW and RPBE are single points on those structures. optB88-vdW is close kin to rev-vdW-DF2, so their agreement shows little. RPBE has no dispersion, so it binds large fragments too weakly, to the slab and to each other. A star marks what is adsorbed. Energies are electronic, with no zero-point energy unless they say so. PET-MAD ran with D3 dispersion. The slab is Ir48Si48, with its lowest 48 atoms held, in a cell of 1.57 nm² by 27.5 Å, with a dipole correction. Its k-mesh is 2×2 shifted for structures and 2×2 shifted for energies, which are extrapolated from a Gaussian smearing of 0.2 eV. Each energy had a search for lower electronic states. rev-vdW-DF2's also tested for a magnet, and the other methods have spin only where it found one. In a bond or a structure the slab's atoms are marked (s) and the layer's (l), and z is from the slab's highest atom under the layer alone. Atoms count as bonded within 1.22 times the sum of their covalent radii plus 0.1 Å, and hollows of different stacking aren't told apart. Wavenumbers are with the slab held still, so by the reduced mass the stretch of a bond to one of its atoms is too low, by up to about half where that atom is much the lighter. The layer is held still too, so the stretch of a heavy atom's bond to one of its light atoms can be several times too low. The layer serves as the surface. Its atoms stay near their places in the lowest arrangement found in which all touch the slab, and none of the slab's moves by over about 1.8 Å. Each energy is taken against that layer alone. Whatever the equation names is added to the whole layer. Whether such a layer would form, or last at a process's temperature, isn't tested here. Each reactant and product is at its lowest found, in a cell of its own with the whole layer. But SiF4* was sought by landing the free molecule, so a lower form may lie behind a barrier. A path may pass through such a form, and the values still count from the given one.", "the_layer_alone_in_rev-vdW-DF2": {"copies_by_their_bonds": {"Si to 2 Ir and 1 Si": 7, "Si to 1 Si": 7, "Si to 1 Ir and 1 Si": 6, "Si to 1 Ir and 2 Si": 3, "Si to 2 Ir": 1}, "contacts_of_bonding_length_between_copies": {"Si–Si": 36}}, "search": "The learned potential PET-MAD began 18 scans and 40 guesses with the bonds half made, and refined the lowest. DFT tried 3 of its lowest paths, and a lower one may exist. Moves between sites are taken to be faster than the step.", "known_errors": ["Against 15 barriers of small molecules on Ru, Rh, Ir and NiAl, derived from measurements (three are those of functionals that match molecular beams, one of them RPBE), the mean absolute error was 0.41 eV (46% of the mean size) in rev-vdW-DF2, 0.50 (55%) in r²SCAN+rVV10, 0.35 (39%) in optB88-vdW and 0.16 (18%) in RPBE. On average rev-vdW-DF2 put the 7 from the gas 0.56 eV (77%) too low, the 5 splittings on the surface 0.29 eV (31%) too low and the 3 recombinations 0.28 eV (22%) too high. In rev-vdW-DF2, 29 differences between them of over 0.2 eV (0.87 on average) were 58% off, and 86% had the right sign. So rev-vdW-DF2 missed our pass mark (0.2 eV and 25%, with differences under 50% off and 85% right in sign). RPBE met it. Trends between faces are barely tested. No measured case had a halogen, a precursor or a large ligand, or was on Mo or a silicide.", "That check is of clean faces. Among spectators only two values were checked, water's binding among O on Ru and CO's barrier to burning among O on Rh (with 0.44 of a layer, against the measured 0.5), and the mean absolute error was 0.18 eV (20% of the mean size) in rev-vdW-DF2, 0.33 (37%) in r²SCAN+rVV10, 0.18 (21%) in optB88-vdW and 0.27 (30%) in RPBE. These are too few for a pass.", "A lower arrangement may exist. A fragment that is no step's reactant has seldom had such a start.", "Of 161 random states and tops on covered faces, a search twice as long from another seed found one lower by over 0.1 eV for 29 (18%), by 1.12 eV at most, and only a higher one for 25. It found one for 1 of the 2 that had none.", "In 14 random cases with no spin in the narrower cells, VASP's r²SCAN+rVV10 gave the saddles' heights over their two ends within 0.008 eV of this program's on average (1.0% of their mean size), and 0.04 eV at worst."], "outcome": "The top is a saddle that was converged on DFT's forces, with a negative curvature along its mode. DFT relaxations from its two sides gave the structures before and after it. Those could stop at 0.05 eV/Å, so either may be a shelf and no true minimum. It's the highest point of a path of several stages, not all of which DFT followed.", "top_above_the_reactants_eV": {"covered": {"rev-vdW-DF2": 0.68, "r²SCAN+rVV10": 0.7, "optB88-vdW": 0.64, "RPBE": 1.03, "range": "0.39 eV, 51% of their mean size (0.06 eV without RPBE)"}, "clean": {"rev-vdW-DF2": 0.59, "r²SCAN+rVV10": 0.52, "optB88-vdW": 0.65, "RPBE": 0.91}}, "top_above_the_free_molecule_eV": {"covered": {"rev-vdW-DF2": 0.44, "r²SCAN+rVV10": 0.41, "optB88-vdW": 0.31, "RPBE": 1.14, "range": "0.83 eV, 144% of their mean size (0.13 eV without RPBE)", "signs": "agree"}, "clean": {"rev-vdW-DF2": 0.35, "r²SCAN+rVV10": 0.19, "optB88-vdW": 0.33, "RPBE": 1.02}}, "top_above_the_products_eV": {"covered": {"rev-vdW-DF2": 1.95, "r²SCAN+rVV10": 2.0, "optB88-vdW": 2.14, "RPBE": 2.2, "range": "0.25 eV, 12% of their mean size (0.19 eV without RPBE)"}, "clean": {"rev-vdW-DF2": 1.9, "r²SCAN+rVV10": 2.03, "optB88-vdW": 1.89, "RPBE": 1.91}}, "reaction_energy_eV": {"covered": {"rev-vdW-DF2": -1.27, "r²SCAN+rVV10": -1.3, "optB88-vdW": -1.5, "RPBE": -1.17, "range": "0.33 eV, 25% of their mean size (0.23 eV without RPBE)", "signs": "agree"}, "clean": {"rev-vdW-DF2": -1.31, "r²SCAN+rVV10": -1.52, "optB88-vdW": -1.25, "RPBE": -0.99}}, "rise_of_the_top_from_the_clean_face_eV": {"rev-vdW-DF2": 0.09, "r²SCAN+rVV10": 0.22, "optB88-vdW": -0.03, "RPBE": 0.12, "range": "0.25 eV, 217% of their mean size (0.25 eV without RPBE)", "signs": "too near zero to tell"}, "rates": {"about": "By transition-state theory, at kT/h over the highest in free energy of the top and the two sides, with no tunnelling, diffusion or count of equivalent paths. Where two fragments meet, a constant is per site, and is to be multiplied by both coverages. The adsorbate's atoms vibrate harmonically on a rigid slab, with imaginary modes and those under 50 cm⁻¹ raised to that, which understates the entropy of what is loosely bound. They leave out the layer's own vibrations and the entropy of its arrangements.", "°C": [200, 300, 400], "forward": {"rev-vdW-DF2_zero_point_change_to_the_top_eV": -0.05, "rev-vdW-DF2_prefactor_over_the_top_at_300_°C_per_s": "2.7e+11", "log10_rate_constant_per_s": {"rev-vdW-DF2": [4.7, 5.9, 6.7], "r²SCAN+rVV10": [4.5, 5.7, 6.6], "optB88-vdW": [5.1, 6.2, 7.0], "RPBE": [1.0, 2.8, 4.1], "range": [4.1, 3.4, 2.9], "range_without_RPBE": [0.6, 0.5, 0.4]}}, "backward": {"rev-vdW-DF2_zero_point_change_to_the_top_eV": -0.02, "rev-vdW-DF2_prefactor_over_the_top_at_300_°C_per_s": "1.4e+12", "log10_rate_constant_per_s": {"rev-vdW-DF2": [-8.5, -4.9, -2.3], "r²SCAN+rVV10": [-8.9, -5.2, -2.6], "optB88-vdW": [-10.4, -6.5, -3.7], "RPBE": [-11.0, -7.0, -4.1], "range": [2.5, 2.1, 1.8], "range_without_RPBE": [1.9, 1.6, 1.4]}}, "from_the_gas": {"about": "Of an ideal gas that is trapped at every collision, and then either leaves or takes this step, on 15 sites a nm².", "collisions_per_site_and_s_at_10_Pa": [7900.0, 7200.0, 6600.0], "log10_chance_per_collision": {"rev-vdW-DF2": [-8.1, -7.1, -6.4], "r²SCAN+rVV10": [-7.8, -6.9, -6.2], "optB88-vdW": [-6.7, -6.0, -5.4], "RPBE": [-15.6, -13.3, -11.7], "range": [8.9, 7.3, 6.3], "range_without_RPBE": [1.4, 1.1, 1.0]}}}, "in_rev-vdW-DF2": {"apart": {"SiF4*": "no bond to the slab", "F*": "F to 1 Si", "SiF3*": "Si to 1 Si"}, "along_the_path": {"before": {"eV_against_the_top_on_the_structures_mesh": -0.12, "parting_Si2–F4_Å": 1.69, "bonded": "Si to 1 Si"}, "top": {"eV_against_the_top_on_the_structures_mesh": 0.0, "parting_Si2–F4_Å": 1.9, "bonded": "Si to 1 Si; F to 1 Si"}, "after": {"eV_against_the_top_on_the_structures_mesh": -0.61, "parting_Si2–F4_Å": 2.98, "bonded": "Si to 1 Si; F to 1 Si"}}, "at_the_top": {"bonds_to_the_slab_Å": {"Si2–Si(l)": [2.37], "F4–Si(l)": [2.14]}, "own_bonds_Å": {"F1–Si2": 1.64, "Si2–F3": 1.61, "Si2–F4": 1.9, "Si2–F5": 1.6}, "bader_charge_e": -0.62, "bader_charges_e": {"F1": -0.85, "Si2": 2.79, "F3": -0.85, "F4": -0.86, "F5": -0.84}, "work_function_eV": {"the_layer_alone": 4.74, "with_it": 5.3}, "wavenumbers_cm-1": "84i 39 60 85 130 146 173 221 323 343 398 435 739 786 897", "structure_Å": "F1 0.00 0.00 5.08; Si2 -1.25 -0.73 4.31; F3 -2.32 0.46 4.49; F4 -2.53 -1.58 3.20; F5 -1.45 -1.96 5.32; Si(l) 0.04 -0.92 2.33; Si(l) -3.77 -1.36 1.47"}}, "notes": ["SiF4* is taken as it lands from the gas, with no full bond from its Si to the slab. A form with one may be much lower, and may be the one in which it lands on another face.", "The two faces' tops are bound in unlike ways, so their difference includes a change of path.", "In RPBE the reactant lies above the free molecule at this structure, so barriers and rates from that state mean little there."], "doubts": ["Some of these results are doubtful; see the notes after them."], "notes_on_the_results": {"doubts": ["F* moves an atom of the slab or the layer by 1.35 Å, so it doesn't simply lie on the face as that was cut.", "SiF3* moves an atom of the slab or the layer by 1.34 Å, so it doesn't simply lie on the face as that was cut.", "The top moves distant atoms of the slab or the layer by up to 0.44 Å, so its energy may include a change of the face itself.", "The layer itself may not last. In rev-vdW-DF2 a structure of it in which a copy rose out of contact with the slab lay 0.23 eV lower, and was set aside."]}, "run_times": ["a search for a fragment's layers with the learned potential PET-MAD (132 atoms): 5,184 s on 16 vCPUs (AMD EPYC).", "anneals by molecular dynamics, and relaxations with a learned potential, and not DFT (120 atoms): 86 s on one shared H100.", "relaxations with a learned potential, and not DFT (120 atoms): 2 s on one shared H100.", "rev-vdW-DF2 relaxation of a slab in our DFT code, 5 runs (120 atoms): 119 to 278 s each on 16 vCPUs (AMD EPYC).", "rev-vdW-DF2 single point on a slab in our DFT code, with a search for lower electronic states, 4 runs (120 to 125 atoms): 59 to 1,153 s each on 16 vCPUs (AMD EPYC, Intel Xeon).", "a search for a fragment's poses with the learned potential PET-MAD (125 atoms): 778 s on 16 vCPUs (AMD EPYC).", "a search for a step's saddles with the learned potential PET-MAD (125 atoms): 4,540 s on 16 vCPUs (Intel Xeon).", "rev-vdW-DF2 search for a saddle and its ends in our DFT code, with the learned potential PET-MAD choosing the steps (125 atoms): 3,014 s on 16 vCPUs (AMD EPYC).", "r²SCAN+rVV10 single point on a slab in our DFT code, with a search for lower electronic states, 2 runs (120 to 125 atoms): 219 to 355 s each on 16 vCPUs (AMD EPYC, Intel Xeon).", "optB88-vdW single point on a slab in our DFT code, with a search for lower electronic states, 2 runs (120 to 125 atoms): 62 to 71 s each on 16 vCPUs (AMD EPYC, Intel Xeon).", "RPBE single point on a slab in our DFT code, with a search for lower electronic states, 2 runs (120 to 125 atoms): 69 to 157 s each on 16 vCPUs (Intel Xeon).", "rev-vdW-DF2 force constants of an adsorbate by finite differences in our DFT code (125 atoms): 687 s on 16 vCPUs (AMD EPYC)."]}